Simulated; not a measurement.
{"formula": "Cs4PbO3", "space_group": "P2_1", "property": "surface energy and band edges", "of": {"face": "(0 0 1)", "termination": "O, with Cs at 0.29 Å beneath it as cut"}, "method": {"name": "r²SCAN+rVV10 on a slab, with HSE06 for the band edges that are marked so", "program": "dft", "known_error": "In our tests on ten faces, ionisation energies were on average 0.4 eV off in HSE06 and 0.8 in r²SCAN, and up to 1.1 and 1.7 too low (MgO), and seven faces' affinities 0.3 and 0.4 eV off on average, and up to 0.9 and 1.2; the surface energy is untested."}, "notes": ["The cut breaks 7.2 Cs–O (2.84 to 3.26 Å) bonds per nm², for the two new faces together.", "The slab is bare and stoichiometric. A learned potential (PET-OMat) chose its cut and starting positions, from which r²SCAN+rVV10 relaxed it, with its middle held. A reconstruction may have been missed.", "The remaining notes are on the crystal's structure and ground state.", "A real form can lie above another if it is made at high pressure or temperature. DFT can also misrank two forms, as r²SCAN puts rutile above anatase, and hcp Co above bcc.", "The gap in r²SCAN+rVV10 is typically 20 to 30% too narrow, by our tests."], "caution": "The crystal's structure or ground state is in some doubt; see the notes after the results.", "values": {"surface_energy_J_per_m2": 0.28, "ionisation_energy_eV": 2.5, "electron_affinity_eV": 0.23, "ionisation_energy_hse06_eV": 2.84, "electron_affinity_hse06_eV": -0.04, "tensile_surface_stress_averaged_over_directions_N_per_m": 0.1, "outer_atoms_move_out_from_slab_middle_A": {"O": -0.3}}, "structure": {"cell": {"a": 11.53, "b": 7.187, "c": 11.812, "beta": 111.19}, "sites": [["Cs", "2a", 0.0377, -0.0214, 0.4272], ["Cs", "2a", 0.0085, 0.2105, 0.9087], ["Cs", "2a", 0.1613, 0.5, 0.396], ["Cs", "2a", 0.1887, 0.822, 0.8232], ["Cs", "2a", 0.3292, 0.5731, 0.1504], ["Cs", "2a", 0.364, 0.8721, 0.6179], ["Cs", "2a", 0.4543, 0.0783, 0.0822], ["Cs", "2a", 0.4725, 0.3713, 0.5994], ["Pb", "2a", 0.2124, 0.0764, 0.226], ["Pb", "2a", 0.2532, 0.3162, 0.7843], ["O", "2a", 0.1025, 0.1334, 0.67], ["O", "2a", 0.2081, 0.9503, 0.0564], ["O", "2a", 0.2501, 0.5318, 0.6543], ["O", "2a", 0.2483, 0.8206, 0.3301], ["O", "2a", 0.3932, 0.2072, 0.2946], ["O", "2a", 0.4212, 0.1654, 0.8018]], "relaxed_in": "r²SCAN+rVV10", "starting_structure": "a measured one from the Crystallography Open Database", "slab": {"atoms": 64, "thickness_A": 22.0, "surface_cell": {"a": 7.19, "b": 11.53, "gamma": 90.0}}}, "ground_state": {"method": "r²SCAN+rVV10", "program": "dft", "energy_above_hull_meV_per_atom": 26, "magnetic_order": "none"}, "notes_on_the_results": {"notes": ["The values leave out spin–orbit coupling, which takes the crystal's gap from 2.27 to 2.29 eV, and can move both band edges.", "Another cut of this face gives 0.24 J/m².", "The remaining notes are on the crystal's structure and ground state.", "The crystal's relaxation moved far from the starting structure.", "The crystal lies 26 meV per atom above another structure of this formula, one built by analogy with a form of Cs₄SnO₃, in space group P-1."]}, "run_times": {"this_property": ["The learned potential PET-OMat, first guess at the structure, which DFT may not use (32 atoms): 12 s on 4 vCPUs (AMD EPYC).", "The learned potential PET-OMat, screening and relaxations of candidate slabs, 3 runs (at most 128 atoms): from 82 s (1 face) to 12 min (15 faces) on 16 vCPUs, summing to 17 min.", "r²SCAN+rVV10 relaxation in a fixed cell, 8 runs (6 k-points, cell with vacuum): from 24 s (32 atoms, 5 steps) to 2.8 min (96 atoms, 8 steps) on 16 vCPUs, summing to 10 min.", "r²SCAN+rVV10 single point, 19 runs: from 8 s (32 atoms, 4 k-points, cell with vacuum) to 10 min (96 atoms, 40 k-points, cell with vacuum) on 16 vCPUs, summing to 21 min.", "r²SCAN+rVV10 single point with band energies, 6 runs: from 10 s (32 atoms, 12 k-points, bands at 1 k-point) to 4.3 min (96 atoms, 12 k-points, bands at 17 k-points, cell with vacuum) on 16 vCPUs, summing to 9.0 min.", "HSE06 single point with band energies (32 atoms, 12 k-points, bands at 5 k-points): 67 s on 32 vCPUs (AMD EPYC).", "HSE06 single point, 3 runs (32 atoms, 4 k-points, cell with vacuum): 44 to 67 s each on 16 vCPUs, summing to 2.9 min.", "Together these used 17 vCPU-hours.", "These runs were for 5 cuts of its faces together."]}}